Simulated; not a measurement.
{"formula": "LaAlSe2", "space_group": "Pm", "property": "effective masses", "method": {"name": "r²SCAN without spin–orbit coupling or phonons, as the bare bands' conductivity masses, averaged over each edge's carriers at 300 K", "program": "The DFT code and BoltzTraP2 26.3.1", "known_error": "In our tests against HSE06 with spin–orbit coupling, r²SCAN's mean masses were 8% off for the electrons of 12 semiconductors and 13% off for the holes of nine, which were mostly too light."}, "notes": ["A carrier's mass is the harmonic mean over directions.", "The distance to the next band is the least at one k-point, among the states within 0.1 eV of the edge.", "Coordinates of k are in the reciprocal axes of the conventional cell."], "caution": "The crystal's structure or ground state is in some doubt; see the notes after the results.", "structure": {"cell": {"a": 4.287, "b": 4.168, "c": 5.939, "beta": 109.66}, "sites": [["La", "1a", 0, 0, 0], ["Al", "1b", 0.3596, 0.5, 0.424], ["Se", "1a", 0.7109, 0, 0.421], ["Se", "1b", 0.4332, 0.5, 0.8499]], "relaxed_in": "r²SCAN", "starting_structure": "a calculated one from the Alexandria database"}, "values": {"electron_mass_mₑ": 0.49, "electron_masses_by_direction_mₑ": {"at 4° from a": 0.37, "along b": 0.43, "at 4° from the normal to the ab plane": 0.89}, "electron_density_of_states_mass_mₑ": 0.77, "effective_density_of_conduction_states_at_300_K_per_cm3": 1.7e+19, "conduction_bottom_at": "near k = (0.01, 0, −0.34)", "distance_to_the_next_conduction_band_eV": 0.79, "hole_mass_mₑ": 0.3, "hole_masses_by_direction_mₑ": {"along b": 0.15, "at 6° from the normal to the bc plane": 0.38, "at 6° from c": 1.6}, "hole_density_of_states_mass_mₑ": 0.64, "effective_density_of_valence_states_at_300_K_per_cm3": 1.3e+19, "valence_top_at": "near k = (0.47, 0, −0.36)", "distance_to_the_next_valence_band_eV": 2.68}, "ground_state": {"method": "r²SCAN", "program": "dft", "energy_above_hull_meV_per_atom": 120, "magnetic_order": "none"}, "notes_on_the_results": {"notes": ["The remaining notes are on the crystal's structure and ground state.", "In r²SCAN, a gap as narrow as this crystal's is often half the real one, or less."]}, "run_times": {"this_property": ["r²SCAN single point with band energies, 6 runs (4 atoms, 216 k-points): from 9 s (bands at 2 k-points) to 17 s (bands at 320 k-points) on 4 vCPUs (AMD EPYC), summing to 86 s.", "BoltzTraP2, band interpolation and Boltzmann transport (4 atoms, 2 bands, 643 irreducible k-points): 11 s on 4 vCPUs (AMD EPYC).", "Together these used 6.5 vCPU-minutes."]}}